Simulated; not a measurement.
{"property": "XPS core-level shifts at a defect", "host": "cubic BN", "formula": "BN", "space_group": "F-43m", "defect": "C on a site of B next to C on a site of B", "symbol": "C_B–C_B(0)", "charge": 0, "series": ["Core-level shifts of C in cubic BN", "Core-level shifts of the host's atoms around a guest on a site of B next to C on a site of B in cubic BN"], "method": "Every value is calculated by DFT, and not measured, in the plane-wave PAW program VASP 6.6.1. The cell has 216 sites, on a lattice from r²SCAN in our DFT code, with one mean-value k-point, a cutoff of 410 eV and the PAW files B_GW, C and N. The start is the lowest state of this charge in an earlier search of many sites, shapes and spins, in r²SCAN and HSE06. Its relaxation is in the meta-GGA r²SCAN, as a closed shell. That state's bonds, charges and core levels are used to choose at most three atoms, within 5.5 Å of the defect. On that structure, r²SCAN, the screened hybrid HSE06 and the GGA PBEsol give each one's binding energy as the difference of two total energies (ΔSCF), without and with a whole core hole. Its electron leaves the cell, the valence electrons relax, and the atoms and the other core electrons are held. The hole has no spin, and there is no spin–orbit coupling. Such an energy holds a constant of the PAW file, so only its shift is given, from a reference in the same supercell. Our own code aligns each cell with the perfect one by its far atoms' core levels, and takes out the potential of a charged defect's images, as Kumagai and Oba's point charges (Phys. Rev. B 89, 195205) in the crystal's calculated static permittivity. Bader charges are from critic2, with the smooth valence density summed in the whole density's basins, so they can differ from all-electron ones. The warm-ups start from neutral atoms' density, which in a charged cell draws a harmless warning from VASP's mixer (BRMIX).", "definitions": "A positive shift is to a higher binding energy. It's that between two peaks of one sample, with one Fermi level, in the limit of few defects. A defect that moves the Fermi level also moves all the peaks together, which isn't counted. A charged defect's own potential is counted, with no screening by free carriers or by a nearby defect of the other sign. The initial-state part is from the Kohn–Sham core level in the ground state, and the screening part is the rest, which is negative where the electrons screen the hole better than at the reference. The final state is the one that an SCF with a closed shell reached, and there are no satellites, widths or intensities. Few atoms lie beside a dilute defect, so a shift doesn't show that its peak could be seen. A small v is a vacancy.", "lab_check": "This method missed its lab check, whose mark was a mean miss of 25%. On 36 shifts of a host's atom with one or two known bonds changed, r²SCAN's mean miss was 0.63 eV, or 56% of the measured shifts' mean size (59% in HSE06 and 52% in PBEsol). Of the 34 that were measured at 0.3 eV or more, it gave 33 the right sign and 1 almost no shift, but it gave the smaller shift of Si–H in silicon the wrong sign. All are lines of O, C, Si, Ge or As, so no metal's line was checked, and none was measured at a lone defect in a bulk crystal. They are of the same bond at a surface, at an interface or in a film, where its strain, screening and charge differ. Our shift was too large in 13 of the 14 where our defect was charged (mostly O–H), and too small in 15 of the 22 where it was neutral. On 6 shifts between two forms of a guest, mostly in heavily doped or implanted samples, r²SCAN's mean miss was 2.55 eV (89%), with every sign right. Most of that miss is from two shifts in SiO₂ between forms of opposite charge, which it made about 2.5 times too large.", "known_error": "In our tests in r²SCAN, a cell about twice as large moved 35 shifts at 16 charged defects by a mean 0.02 eV (1.5% of their mean size) and at most 0.08, and 12 shifts at 6 neutral ones by a mean 0.04 eV (6%) and at most 0.15, at a deep defect in silicon. A cutoff of 600 eV with harder PAW files for the light elements moved 20 shifts by a mean 0.01 eV (0.7%). Like atoms' core levels in the perfect cells differ by up to 0.04 eV, and mostly by under 0.01, so a shift of under 0.1 eV means little. Searching 61 defects again, with three times the random moves, found a lower state at 7 of their 183 stable charges (4%).", "lines": [{"line": "C 1s", "atom": "C1", "which": "the defect's own C", "neighbours_in_r²SCAN": "3 N at 1.47 Å and 1 C at 1.53 Å", "Bader_charge_in_r²SCAN_e": 0.97, "against": "the line of C_N(-1) in the same crystal", "shift_eV": {"r²SCAN": 7.71, "HSE06": 7.88, "PBEsol": 7.45}, "agreement_between_methods": "The three methods agree on the sign. They span 0.43 eV, or 6% of their mean size.", "parts_in_r²SCAN_eV": {"initial_state": 8.13, "screening": -0.42}, "alignment_and_images_included_in_r²SCAN_eV": 0.57, "reference_sites_in_r²SCAN": [{"neighbours": "4 B at 1.55 Å", "Bader_charge_e": -2.47}]}, {"line": "N 1s", "atom": "N3", "which": "the N whose bonds the defect changes most, or one of several such, which is on or near a site of its own, 1.5 Å from the nearest part of the defect", "neighbours_in_r²SCAN": "2 C at 1.47 Å and 2 B at 1.59 Å", "Bader_charge_in_r²SCAN_e": -1.46, "against": "the line of N in the perfect crystal", "shift_eV": {"r²SCAN": 1.73, "HSE06": 1.81, "PBEsol": 1.67}, "agreement_between_methods": "The three methods agree on the sign. They span 0.14 eV, or 8% of their mean size.", "parts_in_r²SCAN_eV": {"initial_state": 2.15, "screening": -0.42}, "alignment_and_images_included_in_r²SCAN_eV": 0.04, "reference_sites_in_r²SCAN": [{"neighbours": "4 B at 1.56 Å", "Bader_charge_e": -2.19}]}, {"line": "N 1s", "atom": "N11", "which": "of the N at and around the defect, the one with the largest negative initial-state shift, which is on or near a site of its own, 2.3 Å from the nearest part of the defect", "neighbours_in_r²SCAN": "3 B at 1.48 to 1.49 Å", "Bader_charge_in_r²SCAN_e": -2.17, "against": "the line of N in the perfect crystal", "shift_eV": {"r²SCAN": -2.11, "HSE06": -2.17, "PBEsol": -2.06}, "agreement_between_methods": "The three methods agree on the sign. They span 0.11 eV, or 5% of their mean size.", "parts_in_r²SCAN_eV": {"initial_state": -2.15, "screening": 0.04}, "alignment_and_images_included_in_r²SCAN_eV": 0.04, "reference_sites_in_r²SCAN": [{"neighbours": "4 B at 1.56 Å", "Bader_charge_e": -2.19}]}], "structure_in_r²SCAN": {"shape": "One C lies 0.61 Å from a 4-fold site of B, with 3 N at 1.47 Å and 1 C at 1.53 Å. One C lies 0.61 Å from a 4-fold site of B, with 3 N at 1.47 Å and 1 C at 1.53 Å. Those two atoms are 1.53 Å apart.", "largest_force_eV_per_Å": 0.02, "triplet_above_the_closed_shell_at_this_structure_and_k_point_eV": 4.92, "nearest_and_most_shifted_atoms": {"columns": "atom, x, y and z (Å from the defect's middle), Bader charge (e), and initial-state shift (eV; B 1s, C 1s and N 1s) from its own site in the perfect crystal, or for one of the defect's own atoms from its reference", "rows": ["C1 -0.541 0.542 0.000 +0.97 +8.13", "C2 0.542 -0.541 0.000 +0.97 +8.13", "N3 0.000 0.000 -1.256 -1.46 +2.15", "N4 0.025 1.758 0.608 -1.80 +1.37", "N5 1.758 0.025 0.608 -1.80 +1.37", "N6 -1.759 -0.025 0.607 -1.80 +1.37", "N7 -0.025 -1.759 0.607 -1.80 +1.37", "B8 0.940 0.940 1.585 +2.20 +0.42", "B9 -0.940 -0.940 1.585 +2.20 +0.42", "N10 -1.879 1.878 -1.299 -2.17 -2.15", "N11 1.878 -1.879 -1.299 -2.17 -2.15", "N12 0.000 0.000 2.433 -2.19 +0.32", "B13 0.897 2.703 -0.348 +2.20 +0.38", "B14 -0.897 -2.703 -0.348 +2.20 +0.38", "B15 2.703 0.897 -0.348 +2.20 +0.38", "B16 -2.703 -0.897 -0.348 +2.20 +0.38", "B17 -2.698 2.698 -0.375 +2.20 -0.56"]}, "references": {"C_N(-1)": "One C lies on a 4-fold site of N, with 4 B at 1.55 Å."}, "primitive_cell_Å": ["1.8049 -1.8049 0.0000", "-1.8049 0.0000 -1.8049", "1.8049 1.8049 0.0000"], "supercell_matrix": [[-3, 0, 3], [-3, 0, -3], [-3, -6, -3]], "nearest_image_Å": 10.8}, "run_times": ["r²SCAN relaxation in VASP, with core levels and a triplet's single point, 2 runs (216 atoms): 318 to 499 s each on 16 vCPUs (AMD EPYC).", "r²SCAN relaxation of the perfect cell in VASP, with core levels (216 atoms): 154 s on 16 vCPUs (AMD EPYC).", "r²SCAN single point in VASP, and its Bader charges in critic2, 3 runs (216 atoms): 117 to 168 s each on 16 vCPUs (AMD EPYC, Intel Xeon).", "r²SCAN single points without a core hole and with each, in VASP, from a semilocal warm-up, 3 runs (216 atoms): 273 to 544 s each on 16 vCPUs (AMD EPYC).", "HSE06 single point without a core hole, in VASP, from a semilocal warm-up, 3 runs (216 atoms): 265 to 555 s each on 16 vCPUs (Intel Xeon).", "HSE06 single point with a core hole, in VASP, from a semilocal warm-up, 5 runs (216 atoms): 319 to 2,341 s each on 16 vCPUs (AMD EPYC, Intel Xeon).", "PBEsol single points without a core hole and with each, in VASP, from a semilocal warm-up, 3 runs (216 atoms): 101 to 208 s each on 16 vCPUs (AMD EPYC).", "PBEsol single point without a core hole, in VASP, from a semilocal warm-up (216 atoms): 150 s on 16 vCPUs (AMD EPYC)."]}